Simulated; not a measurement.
{"material": "amorphous SiO₂/largely crystalline HfO₂ with an oxide layer of 50% Na and 50% Nb", "family": "dipole layers between amorphous silica and largely crystalline hafnia", "design": {"dopant": "Na", "codopant": "Nb", "share": 50}, "added_cations_1e14_per_cm2": {"Na": 3.63, "Nb": 3.63}, "method": "Learned potentials made this structure. NEP89 quenched the two films, and PET-MAD relaxed them, and then, with every mass set to 25 u, melted the middle of the stack at 5000 K, held it at 3200 K for 4.5 ps, cooled it to 1400 K in 9 ps and then to 100 K, and relaxed it. r²SCAN at 500 eV (PAW, Γ point, dipole correction) then relaxed it for up to 12 steps, towards 0.12 eV/Å. Atoms tagged 0 stayed where the potentials put them, and those tagged 2 moved as one body. The undoped stacks' and crystalline oxides' values were calculated beforehand in the DFT code, with the same PAW files. A threshold shift is the vacuum step of a blank, which is the same stack with a layer of HfO₂, less this stack's.", "check_against_measurements": "This method missed its check: for six elements, differences between mean shifts were 0.32 V off, where 0.25 was allowed and predicting no change gives 0.44. That supports a large change's direction, and not its size. The other quantities are unchecked. No measured shift was compared for Na. No measured shift was compared for Nb.", "limits": "There is no silicon channel, gate metal or fixed charge, and the layer was put at the interface by hand. The potentials have no explicit long-range electrostatics. PET-MAD's energies favour large dipoles more than r²SCAN's do, so it probably exaggerates differences between layers. The slab's free faces can set its gap. The melt's height is fixed by an assumed volume for each oxide, which the added thickness mostly repeats.", "note": "This is one small glass. Its step scatters from glass to glass by 0.6 to 1.2 V, depending on the layer, so only the mean of many is a prediction. A state's shares are as the DFT code divides it among the atoms, and another division would give other shares.", "zero_of_the_shifts": "The blank only adds HfO₂ to HfO₂, which should shift nothing, yet its vacuum step lies 0.26 ± 0.05 V from that of the stack with no layer, for an unknown cause. So the zero of these shifts is unsure by about that much, and those from the blank were mostly more negative than the measured ones.", "threshold_shift_of_all_cells_V": {"mean": -1.181, "standard_error": 0.086, "cells": 126, "mean_from_the_stack_with_no_layer": -0.92}, "r2SCAN": {"vacuum_step_hafnia_less_silica_eV": 0.614, "slab_gap_eV": 3.715, "highest_filled_state_shares": {"O": 0.94, "Si": 0.0, "Hf": 0.05, "Na": 0.0, "Nb": 0.0}, "lowest_empty_state_shares": {"O": 0.37, "Si": 0.02, "Hf": 0.06, "Na": 0.01, "Nb": 0.54}, "threshold_shift_V": -2.472, "largest_force_left_eV_per_angstrom": 0.118, "dopants": {"Na": {"effective_coordination_number": 5.15, "oxygen_bond_angstrom": 2.446, "share_of_its_oxygens_on_Si": 0.33, "share_of_its_oxygens_on_Hf": 0.48}, "Nb": {"effective_coordination_number": 4.47, "oxygen_bond_angstrom": 1.911, "share_of_its_oxygens_on_Si": 0.11, "share_of_its_oxygens_on_Hf": 0.63}}, "Si_O_Si_bridges": 47, "oxygens_on_one_Si": 2, "O_O_bonds": 0}, "structure_from_the_learned_potentials": {"cell_angstrom": [10.5, 10.5, 29.0], "elements": "O O Si O Si O O O O O Si Si O O O O O O O Si O O Si O O O O O Si O O O O Si O Si O Si O O Si O O O Si O O O Si O Si Si Si Si Si O O O O O O O O O Si Si Si Si O Si O Si Hf O O O Hf Hf O O O O O O Hf Hf O O O O O O O O O O O O O O O Hf Hf O O Hf Hf O O Hf Hf O O O Hf O O Hf Hf Hf O Hf O O O O O Hf O O Hf Hf O Hf O O O O Hf Hf O O Hf Hf O O Na Na O O O O O Nb Na Nb O Na Nb O O O Nb O", "tags": "00010011011110000011101100110101000001010110010010111111110011111000000011221221212122212111122122222211211112222122112211212112221121111212111211111111111111111111", "positions_angstrom": [[3.497, 2.172, 6.252], [4.709, 10.22, 8.579], [0.591, 2.062, 8.614], [7.483, 2.588, 9.246], [2.102, 1.363, 6.262], [1.678, 7.81, 5.154], [0.666, 2.244, 10.22], [3.245, 3.678, 11.305], [9.574, 1.588, 8.27], [8.618, 0.489, 10.457], [6.99, 4.03, 9.708], [9.477, 5.218, 11.374], [5.738, 3.892, 10.69], [1.025, 2.388, 5.597], [9.637, 4.157, 6.345], [4.038, 8.484, 5.806], [7.383, 0.137, 8.221], [5.687, 0.768, 6.412], [4.699, 8.119, 10.9], [4.517, 4.712, 11.353], [10.332, 5.956, 10.157], [10.448, 8.305, 8.887], [4.627, 1.012, 9.55], [8.166, 4.677, 10.606], [1.365, 6.654, 7.535], [8.922, 6.267, 7.966], [8.288, 7.642, 10.227], [2.325, 7.751, 9.802], [2.509, 8.99, 5.912], [8.831, 9.248, 12.278], [2.26, 10.498, 5.387], [3.275, 1.198, 10.427], [4.19, 7.248, 8.183], [8.236, 1.189, 9.089], [9.948, 6.637, 5.619], [6.011, 10.142, 7.553], [7.526, 5.428, 5.925], [3.893, 7.294, 9.789], [5.747, 3.474, 6.327], [6.748, 7.673, 12.443], [4.978, 2.168, 6.867], [9.089, 6.447, 12.374], [10.346, 3.974, 11.979], [4.911, 2.234, 8.51], [9.001, 5.64, 6.474], [6.569, 4.815, 17.931], [5.216, 6.1, 6.287], [1.629, 1.094, 7.811], [0.352, 2.411, 11.833], [0.963, 3.523, 7.974], [5.218, 8.235, 12.473], [9.455, 7.065, 9.268], [5.72, 0.754, 12.271], [3.206, 2.133, 11.772], [8.249, 7.783, 11.878], [3.939, 5.742, 10.217], [4.853, 5.285, 12.76], [2.791, 2.195, 17.963], [6.573, 4.87, 8.38], [2.074, 9.091, 7.465], [7.262, 0.947, 12.734], [5.797, 0.857, 10.648], [9.824, 1.363, 12.494], [1.784, 2.045, 12.53], [8.632, 0.346, 12.061], [6.244, 4.941, 6.773], [4.938, 7.596, 6.815], [1.471, 7.997, 8.46], [6.199, 8.6, 7.087], [1.042, 6.544, 5.936], [1.518, 5.007, 5.652], [0.704, 3.779, 6.372], [9.684, 9.067, 19.749], [6.473, 2.38, 18.314], [6.328, 6.549, 22.03], [9.828, 4.026, 21.841], [6.406, 3.786, 19.784], [8.078, 5.434, 22.323], [8.074, 9.313, 23.776], [6.304, 10.311, 18.148], [6.328, 4.025, 21.839], [8.132, 4.144, 15.648], [2.828, 6.549, 22.032], [10.088, 7.321, 18.839], [4.577, 5.435, 22.322], [1.076, 0.186, 22.308], [8.081, 6.874, 23.843], [5.187, 2.038, 16.336], [9.827, 1.306, 22.022], [4.582, 0.006, 20.161], [8.069, 5.151, 20.139], [8.158, 2.593, 20.002], [4.564, 2.669, 19.792], [4.575, 9.314, 23.78], [4.578, 6.874, 23.846], [1.036, 5.173, 20.097], [6.325, 9.277, 21.827], [4.576, 4.06, 23.792], [9.828, 6.552, 22.021], [4.575, 1.618, 23.837], [9.828, 9.28, 21.825], [6.328, 8.024, 23.413], [4.327, 6.502, 18.498], [4.354, 6.834, 16.38], [2.828, 9.275, 21.826], [8.009, 6.473, 18.506], [9.981, 3.557, 19.78], [1.147, 2.589, 20.124], [9.979, 4.658, 17.908], [1.076, 5.434, 22.321], [9.828, 8.022, 23.408], [1.078, 4.06, 23.793], [1.077, 1.618, 23.839], [2.832, 4.994, 18.128], [2.828, 8.023, 23.414], [2.827, 1.301, 22.021], [0.749, 7.107, 16.38], [4.672, 1.255, 18.244], [9.828, 2.768, 23.421], [6.327, 2.767, 23.419], [7.957, 7.893, 19.979], [9.648, 3.124, 16.508], [8.076, 4.06, 23.795], [2.494, 7.544, 18.592], [2.826, 4.025, 21.838], [4.704, 5.216, 20.089], [9.459, 9.147, 14.914], [4.576, 0.185, 22.307], [1.073, 6.873, 23.843], [6.327, 1.302, 22.025], [8.088, 1.081, 18.467], [2.759, 3.616, 19.669], [8.077, 1.618, 23.841], [2.911, 9.282, 19.634], [1.031, 9.951, 20.084], [6.204, 7.409, 18.309], [8.392, 7.33, 16.739], [1.076, 9.313, 23.779], [1.077, 6.118, 18.121], [8.077, 0.188, 22.308], [5.425, 4.434, 15.304], [8.079, 10.415, 20.211], [6.243, 9.008, 19.711], [2.827, 2.767, 23.417], [4.489, 7.974, 19.949], [2.899, 0.605, 15.369], [6.424, 8.544, 16.314], [3.582, 2.771, 14.893], [9.092, 9.791, 17.945], [9.898, 2.073, 18.227], [4.36, 7.635, 13.677], [8.029, 1.875, 16.498], [5.236, 9.826, 12.782], [1.825, 0.961, 16.705], [1.827, 4.869, 9.688], [9.898, 8.519, 16.458], [0.905, 9.853, 16.87], [2.719, 8.558, 16.049], [6.559, 3.398, 16.467], [2.741, 5.104, 14.69], [0.768, 2.31, 15.774], [3.343, 10.189, 17.896], [4.302, 5.863, 14.699], [4.515, 1.806, 12.707]]}, "structure_after_r2SCAN": {"cell_angstrom": [10.5, 10.5, 29.0], "elements": "O O Si O Si O O O O O Si Si O O O O O O O Si O O Si O O O O O Si O O O O Si O Si O Si O O Si O O O Si O O O Si O Si Si Si Si Si O O O O O O O O O Si Si Si Si O Si O Si Hf O O O Hf Hf O O O O O O Hf Hf O O O O O O O O O O O O O O O Hf Hf O O Hf Hf O O Hf Hf O O O Hf O O Hf Hf Hf O Hf O O O O O Hf O O Hf Hf O Hf O O O O Hf Hf O O Hf Hf O O Na Na O O O O O Nb Na Nb O Na Nb O O O Nb O", "tags": "00010011011110000011101100110101000001010110010010111111110011111000000011221221212122212111122122222211211112222122112211212112221121111212111211111111111111111111", "positions_angstrom": [[3.497, 2.172, 6.252], [4.709, 10.22, 8.579], [0.591, 2.062, 8.614], [7.493, 2.593, 9.176], [2.102, 1.363, 6.262], [1.678, 7.81, 5.154], [0.673, 2.238, 10.216], [3.254, 3.669, 11.38], [9.574, 1.588, 8.27], [8.616, 0.539, 10.465], [6.992, 4.007, 9.692], [9.464, 5.199, 11.374], [5.698, 3.799, 10.594], [1.025, 2.388, 5.597], [9.637, 4.157, 6.345], [4.038, 8.484, 5.806], [7.383, 0.137, 8.221], [5.687, 0.768, 6.412], [4.746, 7.995, 10.884], [4.53, 4.674, 11.27], [10.316, 5.927, 10.143], [10.448, 8.305, 8.887], [4.641, 1.014, 9.562], [8.142, 4.649, 10.621], [1.365, 6.654, 7.535], [8.922, 6.267, 7.966], [8.291, 7.614, 10.242], [2.332, 7.758, 9.796], [2.509, 8.99, 5.912], [8.919, 9.256, 12.181], [2.26, 10.498, 5.387], [3.292, 1.217, 10.433], [4.19, 7.248, 8.183], [8.236, 1.189, 9.089], [9.948, 6.637, 5.619], [6.011, 10.142, 7.553], [7.526, 5.428, 5.925], [3.88, 7.238, 9.782], [5.747, 3.474, 6.327], [6.802, 7.724, 12.47], [4.978, 2.168, 6.867], [9.108, 6.426, 12.376], [10.362, 3.962, 11.952], [4.911, 2.234, 8.51], [9.001, 5.64, 6.474], [6.709, 4.322, 17.625], [5.216, 6.1, 6.287], [1.629, 1.094, 7.811], [0.361, 2.391, 11.839], [0.963, 3.523, 7.974], [5.232, 8.162, 12.469], [9.456, 7.059, 9.276], [5.708, 0.694, 12.274], [3.225, 2.113, 11.816], [8.296, 7.785, 11.905], [3.875, 5.666, 10.136], [5.06, 5.356, 12.562], [2.882, 1.815, 17.58], [6.573, 4.87, 8.38], [2.074, 9.091, 7.465], [7.25, 0.853, 12.753], [5.82, 0.84, 10.644], [9.809, 1.371, 12.502], [1.781, 2.001, 12.52], [8.636, 0.337, 12.061], [6.244, 4.941, 6.773], [4.938, 7.596, 6.815], [1.471, 7.997, 8.46], [6.199, 8.6, 7.087], [1.042, 6.544, 5.936], [1.518, 5.007, 5.652], [0.704, 3.779, 6.372], [9.717, 8.624, 19.441], [6.493, 1.908, 17.998], [6.369, 6.095, 21.714], [9.869, 3.572, 21.524], [6.464, 3.315, 19.474], [8.119, 4.98, 22.006], [8.115, 8.859, 23.46], [6.33, 9.843, 17.818], [6.369, 3.57, 21.522], [8.158, 3.644, 15.239], [2.869, 6.094, 21.715], [10.135, 6.888, 18.526], [4.618, 4.98, 22.006], [1.117, -0.268, 21.992], [8.122, 6.42, 23.526], [5.253, 1.62, 15.977], [9.868, 0.851, 21.706], [4.618, -0.426, 19.82], [8.12, 4.683, 19.844], [8.202, 2.132, 19.678], [4.602, 2.218, 19.484], [4.616, 8.86, 23.464], [4.619, 6.419, 23.529], [1.08, 4.71, 19.77], [6.366, 8.823, 21.51], [4.617, 3.606, 23.475], [9.869, 6.097, 21.704], [4.616, 1.164, 23.52], [9.869, 8.826, 21.508], [6.369, 7.569, 23.096], [4.343, 6.098, 18.254], [4.375, 6.53, 16.181], [2.869, 8.82, 21.51], [8.067, 6.004, 18.233], [10.031, 3.099, 19.473], [1.21, 2.135, 19.768], [9.99, 4.234, 17.605], [1.118, 4.98, 22.005], [9.869, 7.568, 23.091], [1.119, 3.606, 23.477], [1.118, 1.163, 23.523], [2.878, 4.576, 17.79], [2.869, 7.569, 23.097], [2.868, 0.847, 21.704], [0.793, 6.653, 16.073], [4.704, 0.803, 17.958], [9.869, 2.313, 23.104], [6.368, 2.313, 23.102], [8.014, 7.444, 19.683], [9.678, 2.708, 16.205], [8.117, 3.606, 23.478], [2.486, 7.115, 18.351], [2.867, 3.57, 21.521], [4.737, 4.758, 19.768], [9.372, 8.566, 14.594], [4.617, -0.269, 21.99], [1.114, 6.419, 23.526], [6.368, 0.847, 21.708], [8.126, 0.63, 18.14], [2.811, 3.19, 19.35], [8.118, 1.164, 23.524], [2.93, 8.857, 19.34], [1.058, 9.517, 19.763], [6.249, 6.919, 18.061], [8.417, 6.835, 16.451], [1.117, 8.859, 23.462], [1.114, 5.685, 17.815], [8.118, -0.266, 21.991], [5.45, 4.12, 15.089], [8.113, 9.964, 19.883], [6.299, 8.55, 19.407], [2.868, 2.313, 23.1], [4.52, 7.559, 19.665], [2.901, 0.267, 15.038], [6.506, 8.151, 16.074], [3.364, 2.706, 15.168], [9.128, 9.326, 17.619], [9.939, 1.62, 17.898], [4.406, 7.535, 13.673], [8.073, 1.415, 16.185], [5.16, 9.766, 12.691], [1.846, 0.527, 16.395], [1.767, 4.762, 9.831], [9.906, 8.033, 16.15], [0.893, 9.423, 16.425], [2.765, 8.179, 15.673], [6.61, 2.934, 16.148], [2.849, 4.853, 14.341], [0.839, 1.979, 15.492], [3.291, 9.795, 17.587], [4.414, 5.599, 14.509], [4.543, 1.774, 12.71]]}, "run_times": ["melt and quench of 2 cells with the learned potential PET-MAD, 64 runs (164 atoms): 2,143 to 8,063 s each on 4 vCPUs (AMD EPYC, Intel Xeon).", "r²SCAN relaxation, 127 runs (164 atoms): 98 to 1,112 s each on 16 vCPUs (AMD EPYC, Intel Xeon).", "HSE06 single point, 3 runs (164 atoms): 463 to 929 s each on 16 vCPUs (AMD EPYC, Intel Xeon)."]}